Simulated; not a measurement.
{"series": "Dopants on 1.56% of the Si sites of 3C-SiC (7.6×10²⁰ cm⁻³)", "what_changes": "the dopant", "about": "These values are gathered from the members' own records, and the series may have further members that aren't given here. A pair of members is compared in the methods that have both. The methods disagree on it if two put it in opposite orders, each by more than any stated margin, and it's otherwise too close to tell if one is within that margin. Signs are counted likewise. A percentage is null where the mean size is within the margin. Agreement between methods doesn't show that they're right.", "quantities": [{"quantity": "free electrons for each dopant, with holes negative", "methods_and_checks": ["Plane-wave PAW calculations in VASP 6.6.1 (our patched build) of ordered supercells with the undoped lattice, on r²SCAN's structures (with rVV10 in a layered host), with no spin–orbit coupling. Our own script unfolds their bands onto the host's."], "members": [{"member": "Be", "note": "It lowers its site's symmetry to the point group 3m. Another site or form lies close, and the other methods might prefer it. In r²SCAN, TASK and LAK it has a moment. In TASK its carriers are neither clearly free nor clearly bound. In TASK a band edge isn't well defined. In r²SCAN and LAK it mixes so much with the band that its mass is rough.", "r²SCAN": -1.0, "LAK": -1.0}, {"member": "B", "HSE06": -1.0, "r²SCAN": -1.0, "TASK": -1.0, "LAK": -1.0}, {"member": "N", "note": "It lowers its site's symmetry to the point group 3m. In r²SCAN, TASK and LAK it has a moment. In r²SCAN and TASK a band edge isn't well defined. In LAK other states lie between the host's edges, so the cell's own gap is narrower.", "r²SCAN": 0.0, "TASK": 0.0, "LAK": 0.0}, {"member": "O", "note": "It lowers its site's symmetry to the point group mm2. In r²SCAN, TASK and LAK it has a moment. In r²SCAN, TASK and LAK other states lie between the host's edges, so the cell's own gap is narrower.", "r²SCAN": 0.0, "TASK": 0.0, "LAK": 0.0}, {"member": "Mg", "note": "In r²SCAN, TASK and LAK it has a moment. In r²SCAN, TASK and LAK a band edge isn't well defined.", "r²SCAN": 0.0, "TASK": 0.0, "LAK": 0.0}, {"member": "Al", "HSE06": -1.0, "r²SCAN": -1.0, "TASK": -1.0, "LAK": -1.0}, {"member": "P", "HSE06": 1.0, "r²SCAN": 1.0, "TASK": 1.0, "LAK": 1.0}, {"member": "S", "note": "Another site or form lies close, and the other methods might prefer it.", "HSE06": 2.0, "r²SCAN": 2.0, "TASK": 2.0, "LAK": 2.0}, {"member": "Ti", "HSE06": 0.0, "r²SCAN": 0.0, "TASK": 0.0, "LAK": 0.0}, {"member": "V", "note": "It lowers its site's symmetry to the point group -42m. Another site or form lies close, and the other methods might prefer it. In r²SCAN, TASK and LAK it has a moment. In r²SCAN, TASK and LAK other states lie between the host's edges, so the cell's own gap is narrower.", "r²SCAN": 0.0, "TASK": 0.0, "LAK": 0.0}, {"member": "Zn", "note": "In r²SCAN, TASK and LAK it has a moment. In r²SCAN, TASK and LAK a band edge isn't well defined.", "r²SCAN": 0.0, "TASK": 0.0, "LAK": 0.0}, {"member": "Ga", "note": "In HSE06 its carriers are neither clearly free nor clearly bound. In HSE06 a band edge isn't well defined.", "r²SCAN": -1.0, "TASK": -1.0, "LAK": -1.0}, {"member": "Ge", "HSE06": 0.0, "r²SCAN": 0.0, "TASK": 0.0, "LAK": 0.0}, {"member": "As", "HSE06": 1.0, "r²SCAN": 1.0, "TASK": 1.0, "LAK": 1.0}, {"member": "Cd", "note": "In r²SCAN, TASK and LAK it has a moment. In r²SCAN, TASK and LAK a band edge isn't well defined.", "r²SCAN": 0.0, "TASK": 0.0, "LAK": 0.0}, {"member": "In", "note": "In r²SCAN, TASK and LAK it has a moment. In r²SCAN, TASK and LAK its carriers are neither clearly free nor clearly bound. In r²SCAN, TASK and LAK a band edge isn't well defined."}, {"member": "Sn", "HSE06": 0.0, "r²SCAN": 0.0, "TASK": 0.0, "LAK": 0.0}, {"member": "Sb", "HSE06": 1.0, "r²SCAN": 1.0, "TASK": 1.0, "LAK": 1.0}, {"member": "Te", "HSE06": 2.0, "r²SCAN": 2.0, "TASK": 2.0, "LAK": 2.0}, {"member": "Tl", "note": "In r²SCAN, TASK and LAK it has a moment. In r²SCAN and TASK its carriers are neither clearly free nor clearly bound. In r²SCAN, TASK and LAK a band edge isn't well defined.", "LAK": 0.0}, {"member": "Pb", "HSE06": 0.0, "r²SCAN": 0.0, "TASK": 0.0, "LAK": 0.0}, {"member": "Bi", "HSE06": 1.0, "r²SCAN": 1.0, "TASK": 1.0, "LAK": 1.0}], "agreement": {"margin": 0.15, "all methods": {"on_each_member's_sign": {"agree": 10, "disagree": 0, "too_close_to_tell": 10}, "on_each_pair's_order": {"agree": 132, "disagree": 0, "too_close_to_tell": 58}}, "r²SCAN against LAK": {"on_each_member's_sign": {"agree": 10, "disagree": 0, "too_close_to_tell": 10}, "on_each_pair's_order": {"agree": 132, "disagree": 0, "too_close_to_tell": 58}, "mean_difference": 0.0, "mean_absolute_difference_as_percent_of_the_mean_size": 0.0, "mean_absolute_difference_in_changes_between_members_as_percent_of_their_mean_size": 0.0}, "TASK against LAK": {"on_each_member's_sign": {"agree": 9, "disagree": 0, "too_close_to_tell": 10}, "on_each_pair's_order": {"agree": 116, "disagree": 0, "too_close_to_tell": 55}, "mean_difference": 0.0, "mean_absolute_difference_as_percent_of_the_mean_size": 0.0, "mean_absolute_difference_in_changes_between_members_as_percent_of_their_mean_size": 0.0}, "HSE06 against LAK": {"on_each_member's_sign": {"agree": 8, "disagree": 0, "too_close_to_tell": 4}, "on_each_pair's_order": {"agree": 52, "disagree": 0, "too_close_to_tell": 14}, "mean_difference": 0.0, "mean_absolute_difference_as_percent_of_the_mean_size": 0.0, "mean_absolute_difference_in_changes_between_members_as_percent_of_their_mean_size": 0.0}}}, {"quantity": "the gap between the cell's own filled and empty bands, at the undoped lattice, in eV", "methods_and_checks": ["Plane-wave PAW calculations in VASP 6.6.1 (our patched build) of ordered supercells with the undoped lattice, on r²SCAN's structures (with rVV10 in a layered host), with no spin–orbit coupling. Our own script unfolds their bands onto the host's. It's over the k-points that were run, and counts the dopant's own bands. It's negative where they overlap, and isn't given where the carriers are clearly free or a band is partly filled."], "members": [{"member": "Be", "note": "It lowers its site's symmetry to the point group 3m. Another site or form lies close, and the other methods might prefer it. In r²SCAN, TASK and LAK it has a moment. In TASK its carriers are neither clearly free nor clearly bound. In TASK a band edge isn't well defined. In r²SCAN and LAK it mixes so much with the band that its mass is rough."}, {"member": "N", "note": "It lowers its site's symmetry to the point group 3m. In r²SCAN, TASK and LAK it has a moment. In r²SCAN and TASK a band edge isn't well defined. In LAK other states lie between the host's edges, so the cell's own gap is narrower.", "r²SCAN": 0.637, "TASK": 0.731, "LAK": 0.883}, {"member": "O", "note": "It lowers its site's symmetry to the point group mm2. In r²SCAN, TASK and LAK it has a moment. In r²SCAN, TASK and LAK other states lie between the host's edges, so the cell's own gap is narrower.", "r²SCAN": 0.742, "TASK": 0.871, "LAK": 1.01}, {"member": "Mg", "note": "In r²SCAN, TASK and LAK it has a moment. In r²SCAN, TASK and LAK a band edge isn't well defined.", "r²SCAN": -0.129, "TASK": -0.131, "LAK": -0.12}, {"member": "S", "note": "Another site or form lies close, and the other methods might prefer it."}, {"member": "Ti", "HSE06": 2.27, "r²SCAN": 1.771, "TASK": 2.04, "LAK": 2.169}, {"member": "V", "note": "It lowers its site's symmetry to the point group -42m. Another site or form lies close, and the other methods might prefer it. In r²SCAN, TASK and LAK it has a moment. In r²SCAN, TASK and LAK other states lie between the host's edges, so the cell's own gap is narrower.", "r²SCAN": 0.486, "TASK": 0.527, "LAK": 0.792}, {"member": "Zn", "note": "In r²SCAN, TASK and LAK it has a moment. In r²SCAN, TASK and LAK a band edge isn't well defined."}, {"member": "Ga", "note": "In HSE06 its carriers are neither clearly free nor clearly bound. In HSE06 a band edge isn't well defined."}, {"member": "Ge", "HSE06": 2.228, "r²SCAN": 1.724, "TASK": 1.995, "LAK": 2.137}, {"member": "Cd", "note": "In r²SCAN, TASK and LAK it has a moment. In r²SCAN, TASK and LAK a band edge isn't well defined."}, {"member": "In", "note": "In r²SCAN, TASK and LAK it has a moment. In r²SCAN, TASK and LAK its carriers are neither clearly free nor clearly bound. In r²SCAN, TASK and LAK a band edge isn't well defined."}, {"member": "Sn", "HSE06": 2.217, "r²SCAN": 1.716, "TASK": 1.984, "LAK": 2.117}, {"member": "Tl", "note": "In r²SCAN, TASK and LAK it has a moment. In r²SCAN and TASK its carriers are neither clearly free nor clearly bound. In r²SCAN, TASK and LAK a band edge isn't well defined."}, {"member": "Pb", "HSE06": 2.208, "r²SCAN": 1.711, "TASK": 1.981, "LAK": 2.101}], "agreement": {"margin": 0.01, "all methods": {"on_each_member's_sign": {"agree": 8, "disagree": 0}, "on_each_pair's_order": {"agree": 26, "disagree": 0, "too_close_to_tell": 2}}, "TASK against r²SCAN": {"on_each_member's_sign": {"agree": 8, "disagree": 0}, "on_each_pair's_order": {"agree": 26, "disagree": 0, "too_close_to_tell": 2}, "mean_difference": 0.168, "mean_absolute_difference_as_percent_of_the_mean_size": 15.1, "mean_absolute_difference_in_changes_between_members_as_percent_of_their_mean_size": 15.7}, "LAK against r²SCAN": {"on_each_member's_sign": {"agree": 8, "disagree": 0}, "on_each_pair's_order": {"agree": 26, "disagree": 0, "too_close_to_tell": 2}, "mean_difference": 0.304, "mean_absolute_difference_as_percent_of_the_mean_size": 27.3, "mean_absolute_difference_in_changes_between_members_as_percent_of_their_mean_size": 17.2}, "HSE06 against r²SCAN": {"on_each_member's_sign": {"agree": 4, "disagree": 0}, "on_each_pair's_order": {"agree": 4, "disagree": 0, "too_close_to_tell": 2}, "mean_difference": 0.5, "mean_absolute_difference_as_percent_of_the_mean_size": 28.9, "mean_absolute_difference_in_changes_between_members_as_percent_of_their_mean_size": 12.2}}}, {"quantity": "the change in the gap between the host's band edges, at the undoped lattice, in eV", "methods_and_checks": ["Plane-wave PAW calculations in VASP 6.6.1 (our patched build) of ordered supercells with the undoped lattice, on r²SCAN's structures (with rVV10 in a layered host), with no spin–orbit coupling. Our own script unfolds their bands onto the host's. None of these functionals has the carriers' dynamical screening, which narrows a real doped crystal's gap, and only the hybrid has part of their exchange. The gap's narrowing by carriers missed our check: for Si in β-Ga₂O₃ and Zn in GaAs, HSE06 gave only about 12% of that inferred from measurements, and the meta-GGAs about 5%. For 11 isovalent dopants in tetrahedral hosts and In₂O₃, HSE06's change of gap, with the lattice free, always had the measured sign, and a median error of 0.02 eV, or 18% (15 to 34% in the meta-GGAs). It missed our check on the differences between one host's dopants. The array's shape matters. For 147 dopants in two shapes of cell, scaled to one concentration, r²SCAN's change of gap differed by a median of 0.012 eV (28% of it), and for one in ten by over 0.04 eV, or more than its own size. The edges are the host's own, at Γ and at X, and each is the mean of any states that the dopant splits, at one k-point of the cell. Its own states, a split-off one or another valley may lie further into the gap."], "members": [{"member": "Be", "note": "It lowers its site's symmetry to the point group 3m. Another site or form lies close, and the other methods might prefer it. In r²SCAN, TASK and LAK it has a moment. In TASK its carriers are neither clearly free nor clearly bound. In TASK a band edge isn't well defined. In r²SCAN and LAK it mixes so much with the band that its mass is rough.", "r²SCAN": -0.011, "LAK": -0.018}, {"member": "B", "HSE06": -0.06, "r²SCAN": -0.033, "TASK": -0.037, "LAK": -0.036}, {"member": "N", "note": "It lowers its site's symmetry to the point group 3m. In r²SCAN, TASK and LAK it has a moment. In r²SCAN and TASK a band edge isn't well defined. In LAK other states lie between the host's edges, so the cell's own gap is narrower.", "LAK": 0.048}, {"member": "O", "note": "It lowers its site's symmetry to the point group mm2. In r²SCAN, TASK and LAK it has a moment. In r²SCAN, TASK and LAK other states lie between the host's edges, so the cell's own gap is narrower.", "r²SCAN": 0.079, "TASK": 0.077, "LAK": 0.071}, {"member": "Mg", "note": "In r²SCAN, TASK and LAK it has a moment. In r²SCAN, TASK and LAK a band edge isn't well defined."}, {"member": "Al", "HSE06": -0.06, "r²SCAN": -0.03, "TASK": -0.027, "LAK": -0.035}, {"member": "P", "HSE06": -0.04, "r²SCAN": -0.015, "TASK": -0.031, "LAK": -0.034}, {"member": "S", "note": "Another site or form lies close, and the other methods might prefer it.", "HSE06": -0.097, "r²SCAN": -0.07, "TASK": -0.102, "LAK": -0.107}, {"member": "Ti", "HSE06": 0.046, "r²SCAN": 0.051, "TASK": 0.05, "LAK": 0.035}, {"member": "V", "note": "It lowers its site's symmetry to the point group -42m. Another site or form lies close, and the other methods might prefer it. In r²SCAN, TASK and LAK it has a moment. In r²SCAN, TASK and LAK other states lie between the host's edges, so the cell's own gap is narrower.", "r²SCAN": 0.048, "TASK": 0.045, "LAK": 0.03}, {"member": "Zn", "note": "In r²SCAN, TASK and LAK it has a moment. In r²SCAN, TASK and LAK a band edge isn't well defined."}, {"member": "Ga", "note": "In HSE06 its carriers are neither clearly free nor clearly bound. In HSE06 a band edge isn't well defined.", "r²SCAN": -0.052, "TASK": -0.051, "LAK": -0.064}, {"member": "Ge", "HSE06": 0.004, "r²SCAN": 0.004, "TASK": 0.005, "LAK": 0.003}, {"member": "As", "HSE06": -0.037, "r²SCAN": -0.011, "TASK": -0.025, "LAK": -0.029}, {"member": "Cd", "note": "In r²SCAN, TASK and LAK it has a moment. In r²SCAN, TASK and LAK a band edge isn't well defined."}, {"member": "In", "note": "In r²SCAN, TASK and LAK it has a moment. In r²SCAN, TASK and LAK its carriers are neither clearly free nor clearly bound. In r²SCAN, TASK and LAK a band edge isn't well defined."}, {"member": "Sn", "HSE06": -0.006, "r²SCAN": -0.005, "TASK": -0.006, "LAK": -0.017}, {"member": "Sb", "HSE06": -0.042, "r²SCAN": -0.015, "TASK": -0.03, "LAK": -0.038}, {"member": "Te", "HSE06": -0.119, "r²SCAN": -0.084, "TASK": -0.117, "LAK": -0.129}, {"member": "Tl", "note": "In r²SCAN, TASK and LAK it has a moment. In r²SCAN and TASK its carriers are neither clearly free nor clearly bound. In r²SCAN, TASK and LAK a band edge isn't well defined."}, {"member": "Pb", "HSE06": -0.015, "r²SCAN": -0.01, "TASK": -0.008, "LAK": -0.033}, {"member": "Bi", "HSE06": -0.02, "r²SCAN": 0.01, "TASK": -0.003, "LAK": -0.015}], "agreement": {"margin": 0.01, "all methods": {"on_each_member's_sign": {"agree": 12, "disagree": 0, "too_close_to_tell": 4}, "on_each_pair's_order": {"agree": 90, "disagree": 1, "too_close_to_tell": 29}}, "r²SCAN against LAK": {"on_each_member's_sign": {"agree": 12, "disagree": 0, "too_close_to_tell": 4}, "on_each_pair's_order": {"agree": 91, "disagree": 0, "too_close_to_tell": 29}, "mean_difference": 0.017, "mean_absolute_difference_as_percent_of_the_mean_size": 39.2, "mean_absolute_difference_in_changes_between_members_as_percent_of_their_mean_size": 24.9}, "TASK against LAK": {"on_each_member's_sign": {"agree": 11, "disagree": 0, "too_close_to_tell": 4}, "on_each_pair's_order": {"agree": 85, "disagree": 0, "too_close_to_tell": 20}, "mean_difference": 0.0092, "mean_absolute_difference_as_percent_of_the_mean_size": 20.7, "mean_absolute_difference_in_changes_between_members_as_percent_of_their_mean_size": 13.1}, "HSE06 against LAK": {"on_each_member's_sign": {"agree": 10, "disagree": 0, "too_close_to_tell": 2}, "on_each_pair's_order": {"agree": 47, "disagree": 0, "too_close_to_tell": 19}, "mean_difference": -0.000917, "mean_absolute_difference_as_percent_of_the_mean_size": 26.0, "mean_absolute_difference_in_changes_between_members_as_percent_of_their_mean_size": 34.2}}}, {"quantity": "the change in the gap once the lattice is free, in eV", "methods_and_checks": ["Plane-wave PAW calculations in VASP 6.6.1 (our patched build) of ordered supercells with the undoped lattice, on r²SCAN's structures (with rVV10 in a layered host), with no spin–orbit coupling. Our own script unfolds their bands onto the host's. None of these functionals has the carriers' dynamical screening, which narrows a real doped crystal's gap, and only the hybrid has part of their exchange. The gap's narrowing by carriers missed our check: for Si in β-Ga₂O₃ and Zn in GaAs, HSE06 gave only about 12% of that inferred from measurements, and the meta-GGAs about 5%. For 11 isovalent dopants in tetrahedral hosts and In₂O₃, HSE06's change of gap, with the lattice free, always had the measured sign, and a median error of 0.02 eV, or 18% (15 to 34% in the meta-GGAs). It missed our check on the differences between one host's dopants. The array's shape matters. For 147 dopants in two shapes of cell, scaled to one concentration, r²SCAN's change of gap differed by a median of 0.012 eV (28% of it), and for one in ten by over 0.04 eV, or more than its own size. The edges are the host's own, at Γ and at X, and each is the mean of any states that the dopant splits, at one k-point of the cell. Its own states, a split-off one or another valley may lie further into the gap. To that is added the undoped host's change of gap, in r²SCAN, under the strain that would free the doped cell."], "members": [{"member": "Be", "note": "It lowers its site's symmetry to the point group 3m. Another site or form lies close, and the other methods might prefer it. In r²SCAN, TASK and LAK it has a moment. In TASK its carriers are neither clearly free nor clearly bound. In TASK a band edge isn't well defined. In r²SCAN and LAK it mixes so much with the band that its mass is rough.", "r²SCAN": -0.011, "LAK": -0.018}, {"member": "B", "HSE06": -0.063, "r²SCAN": -0.036, "TASK": -0.041, "LAK": -0.039}, {"member": "N", "note": "It lowers its site's symmetry to the point group 3m. In r²SCAN, TASK and LAK it has a moment. In r²SCAN and TASK a band edge isn't well defined. In LAK other states lie between the host's edges, so the cell's own gap is narrower.", "LAK": 0.045}, {"member": "O", "note": "It lowers its site's symmetry to the point group mm2. In r²SCAN, TASK and LAK it has a moment. In r²SCAN, TASK and LAK other states lie between the host's edges, so the cell's own gap is narrower.", "r²SCAN": 0.08, "TASK": 0.078, "LAK": 0.071}, {"member": "Mg", "note": "In r²SCAN, TASK and LAK it has a moment. In r²SCAN, TASK and LAK a band edge isn't well defined."}, {"member": "Al", "HSE06": -0.058, "r²SCAN": -0.028, "TASK": -0.026, "LAK": -0.033}, {"member": "P", "HSE06": -0.041, "r²SCAN": -0.017, "TASK": -0.032, "LAK": -0.035}, {"member": "S", "note": "Another site or form lies close, and the other methods might prefer it.", "HSE06": -0.099, "r²SCAN": -0.071, "TASK": -0.104, "LAK": -0.109}, {"member": "Ti", "HSE06": 0.049, "r²SCAN": 0.054, "TASK": 0.053, "LAK": 0.037}, {"member": "V", "note": "It lowers its site's symmetry to the point group -42m. Another site or form lies close, and the other methods might prefer it. In r²SCAN, TASK and LAK it has a moment. In r²SCAN, TASK and LAK other states lie between the host's edges, so the cell's own gap is narrower.", "r²SCAN": 0.05, "TASK": 0.047, "LAK": 0.032}, {"member": "Zn", "note": "In r²SCAN, TASK and LAK it has a moment. In r²SCAN, TASK and LAK a band edge isn't well defined."}, {"member": "Ga", "note": "In HSE06 its carriers are neither clearly free nor clearly bound. In HSE06 a band edge isn't well defined.", "r²SCAN": -0.05, "TASK": -0.049, "LAK": -0.062}, {"member": "Ge", "HSE06": 0.006, "r²SCAN": 0.006, "TASK": 0.007, "LAK": 0.005}, {"member": "As", "HSE06": -0.036, "r²SCAN": -0.01, "TASK": -0.025, "LAK": -0.028}, {"member": "Cd", "note": "In r²SCAN, TASK and LAK it has a moment. In r²SCAN, TASK and LAK a band edge isn't well defined."}, {"member": "In", "note": "In r²SCAN, TASK and LAK it has a moment. In r²SCAN, TASK and LAK its carriers are neither clearly free nor clearly bound. In r²SCAN, TASK and LAK a band edge isn't well defined."}, {"member": "Sn", "HSE06": -0.001, "r²SCAN": 0.0, "TASK": -0.001, "LAK": -0.012}, {"member": "Sb", "HSE06": -0.038, "r²SCAN": -0.011, "TASK": -0.026, "LAK": -0.034}, {"member": "Te", "HSE06": -0.115, "r²SCAN": -0.08, "TASK": -0.113, "LAK": -0.125}, {"member": "Tl", "note": "In r²SCAN, TASK and LAK it has a moment. In r²SCAN and TASK its carriers are neither clearly free nor clearly bound. In r²SCAN, TASK and LAK a band edge isn't well defined."}, {"member": "Pb", "HSE06": -0.009, "r²SCAN": -0.003, "TASK": -0.002, "LAK": -0.026}, {"member": "Bi", "HSE06": -0.014, "r²SCAN": 0.016, "TASK": 0.003, "LAK": -0.009}], "agreement": {"margin": 0.01, "all methods": {"on_each_member's_sign": {"agree": 11, "disagree": 1, "too_close_to_tell": 4}, "on_each_pair's_order": {"agree": 91, "disagree": 1, "too_close_to_tell": 28}}, "r²SCAN against LAK": {"on_each_member's_sign": {"agree": 11, "disagree": 0, "too_close_to_tell": 5}, "on_each_pair's_order": {"agree": 93, "disagree": 0, "too_close_to_tell": 27}, "mean_difference": 0.0171, "mean_absolute_difference_as_percent_of_the_mean_size": 40.6, "mean_absolute_difference_in_changes_between_members_as_percent_of_their_mean_size": 24.6}, "TASK against LAK": {"on_each_member's_sign": {"agree": 11, "disagree": 0, "too_close_to_tell": 4}, "on_each_pair's_order": {"agree": 83, "disagree": 0, "too_close_to_tell": 22}, "mean_difference": 0.00907, "mean_absolute_difference_as_percent_of_the_mean_size": 21.3, "mean_absolute_difference_in_changes_between_members_as_percent_of_their_mean_size": 13.3}, "HSE06 against LAK": {"on_each_member's_sign": {"agree": 8, "disagree": 0, "too_close_to_tell": 4}, "on_each_pair's_order": {"agree": 49, "disagree": 0, "too_close_to_tell": 17}, "mean_difference": -0.000917, "mean_absolute_difference_as_percent_of_the_mean_size": 27.0, "mean_absolute_difference_in_changes_between_members_as_percent_of_their_mean_size": 33.2}}}, {"quantity": "the Fermi level's depth into the valence band, in eV", "methods_and_checks": ["Plane-wave PAW calculations in VASP 6.6.1 (our patched build) of ordered supercells with the undoped lattice, on r²SCAN's structures (with rVV10 in a layered host), with no spin–orbit coupling. Our own script unfolds their bands onto the host's. The rise of the absorption edge, or of the Fermi level over the valence edge, missed our check: for 10 donors in oxides and GaN, HSE06's was always above the measured one, by a median of 0.24 eV, or 82%, and the meta-GGAs' by 0.23 to 0.29 eV. It had the right order in 39 of the 41 pairs of one lab's samples that differ by over 0.05 eV. Between two shapes of cell, for 120 donors and acceptors in r²SCAN, the dopant's effect on the Fermi level differed by a median of 0.006 eV (2% of its depth), and for one in ten by over 0.04 eV (9%). Its effect on the mass differed by under 4% of the mass for nine in ten."], "members": [{"member": "Be", "note": "It lowers its site's symmetry to the point group 3m. Another site or form lies close, and the other methods might prefer it. In r²SCAN, TASK and LAK it has a moment. In TASK its carriers are neither clearly free nor clearly bound. In TASK a band edge isn't well defined. In r²SCAN and LAK it mixes so much with the band that its mass is rough.", "r²SCAN": 0.048, "LAK": 0.048}, {"member": "B", "HSE06": 0.111, "r²SCAN": 0.1, "TASK": 0.104, "LAK": 0.102}, {"member": "Al", "HSE06": 0.098, "r²SCAN": 0.088, "TASK": 0.092, "LAK": 0.089}, {"member": "Ga", "note": "In HSE06 its carriers are neither clearly free nor clearly bound. In HSE06 a band edge isn't well defined.", "r²SCAN": 0.091, "TASK": 0.095, "LAK": 0.091}], "agreement": {"margin": 0.03, "all methods": {"on_each_member's_sign": {"agree": 4, "disagree": 0}, "on_each_pair's_order": {"agree": 3, "disagree": 0, "too_close_to_tell": 3}}, "LAK against r²SCAN": {"on_each_member's_sign": {"agree": 4, "disagree": 0}, "on_each_pair's_order": {"agree": 3, "disagree": 0, "too_close_to_tell": 3}, "mean_difference": 0.00075, "mean_absolute_difference_as_percent_of_the_mean_size": 0.9, "mean_absolute_difference_in_changes_between_members_as_percent_of_their_mean_size": null}, "TASK against r²SCAN": {"on_each_member's_sign": {"agree": 3, "disagree": 0}, "on_each_pair's_order": {"agree": 0, "disagree": 0, "too_close_to_tell": 3}, "mean_difference": 0.004, "mean_absolute_difference_as_percent_of_the_mean_size": 4.3, "mean_absolute_difference_in_changes_between_members_as_percent_of_their_mean_size": null}, "HSE06 against r²SCAN": {"on_each_member's_sign": {"agree": 2, "disagree": 0}, "on_each_pair's_order": {"agree": 0, "disagree": 0, "too_close_to_tell": 1}, "mean_difference": 0.0105, "mean_absolute_difference_as_percent_of_the_mean_size": 11.2, "mean_absolute_difference_in_changes_between_members_as_percent_of_their_mean_size": null}}}, {"quantity": "the holes' optical mass, in free electron masses", "methods_and_checks": ["Plane-wave PAW calculations in VASP 6.6.1 (our patched build) of ordered supercells with the undoped lattice, on r²SCAN's structures (with rVV10 in a layered host), with no spin–orbit coupling. Our own script unfolds their bands onto the host's. The masses missed our check against measured plasma energies: for 10 pairs of host and dopant, HSE06's median error was 32%, and the meta-GGAs' 19 to 34%. In HSE06, Mo in In₂O₃ got no mass, and counts as a miss. P in Ge was within 1%, Sn in In₂O₃ about 10% too light, C in GaAs 45% too heavy, and Nb in SrTiO₃ 65% too light. Two labs' masses for Al in ZnO themselves differ by a factor of 1.8. Between two shapes of cell, for 120 donors and acceptors in r²SCAN, the dopant's effect on the Fermi level differed by a median of 0.006 eV (2% of its depth), and for one in ten by over 0.04 eV (9%). Its effect on the mass differed by under 4% of the mass for nine in ten."], "members": [{"member": "Be", "note": "It lowers its site's symmetry to the point group 3m. Another site or form lies close, and the other methods might prefer it. In r²SCAN, TASK and LAK it has a moment. In TASK its carriers are neither clearly free nor clearly bound. In TASK a band edge isn't well defined. In r²SCAN and LAK it mixes so much with the band that its mass is rough.", "r²SCAN": 0.785, "LAK": 0.804}, {"member": "B", "HSE06": 0.67, "r²SCAN": 0.7, "TASK": 0.665, "LAK": 0.706}, {"member": "Al", "HSE06": 0.715, "r²SCAN": 0.746, "TASK": 0.703, "LAK": 0.756}, {"member": "Ga", "note": "In HSE06 its carriers are neither clearly free nor clearly bound. In HSE06 a band edge isn't well defined.", "r²SCAN": 0.767, "TASK": 0.723, "LAK": 0.791}], "agreement": {"margin": 0.06, "all methods": {"on_each_member's_sign": {"agree": 4, "disagree": 0}, "on_each_pair's_order": {"agree": 1, "disagree": 0, "too_close_to_tell": 5}}, "LAK against r²SCAN": {"on_each_member's_sign": {"agree": 4, "disagree": 0}, "on_each_pair's_order": {"agree": 2, "disagree": 0, "too_close_to_tell": 4}, "mean_difference": 0.0148, "mean_absolute_difference_as_percent_of_the_mean_size": 2.0, "mean_absolute_difference_in_changes_between_members_as_percent_of_their_mean_size": null}, "TASK against r²SCAN": {"on_each_member's_sign": {"agree": 3, "disagree": 0}, "on_each_pair's_order": {"agree": 0, "disagree": 0, "too_close_to_tell": 3}, "mean_difference": -0.0407, "mean_absolute_difference_as_percent_of_the_mean_size": 5.5, "mean_absolute_difference_in_changes_between_members_as_percent_of_their_mean_size": null}, "HSE06 against r²SCAN": {"on_each_member's_sign": {"agree": 2, "disagree": 0}, "on_each_pair's_order": {"agree": 0, "disagree": 0, "too_close_to_tell": 1}, "mean_difference": -0.0305, "mean_absolute_difference_as_percent_of_the_mean_size": 4.2, "mean_absolute_difference_in_changes_between_members_as_percent_of_their_mean_size": null}}}, {"quantity": "the holes' optical mass over that of the undoped host's rigid bands with as many, less one, in %", "methods_and_checks": ["Plane-wave PAW calculations in VASP 6.6.1 (our patched build) of ordered supercells with the undoped lattice, on r²SCAN's structures (with rVV10 in a layered host), with no spin–orbit coupling. Our own script unfolds their bands onto the host's. Between two shapes of cell, for 120 donors and acceptors in r²SCAN, the dopant's effect on the Fermi level differed by a median of 0.006 eV (2% of its depth), and for one in ten by over 0.04 eV (9%). Its effect on the mass differed by under 4% of the mass for nine in ten."], "members": [{"member": "Be", "note": "It lowers its site's symmetry to the point group 3m. Another site or form lies close, and the other methods might prefer it. In r²SCAN, TASK and LAK it has a moment. In TASK its carriers are neither clearly free nor clearly bound. In TASK a band edge isn't well defined. In r²SCAN and LAK it mixes so much with the band that its mass is rough.", "r²SCAN": 16.0, "LAK": 18.0}, {"member": "B", "HSE06": 2.0, "r²SCAN": 3.0, "TASK": 4.0, "LAK": 4.0}, {"member": "Al", "HSE06": 9.0, "r²SCAN": 10.0, "TASK": 9.0, "LAK": 11.0}, {"member": "Ga", "note": "In HSE06 its carriers are neither clearly free nor clearly bound. In HSE06 a band edge isn't well defined.", "r²SCAN": 13.0, "TASK": 13.0, "LAK": 16.0}], "agreement": {"margin": 8.0, "all methods": {"on_each_member's_sign": {"agree": 3, "disagree": 0, "too_close_to_tell": 1}, "on_each_pair's_order": {"agree": 2, "disagree": 0, "too_close_to_tell": 4}}, "LAK against r²SCAN": {"on_each_member's_sign": {"agree": 3, "disagree": 0, "too_close_to_tell": 1}, "on_each_pair's_order": {"agree": 2, "disagree": 0, "too_close_to_tell": 4}, "mean_difference": 1.75, "mean_absolute_difference_as_percent_of_the_mean_size": 16.7, "mean_absolute_difference_in_changes_between_members_as_percent_of_their_mean_size": null}, "TASK against r²SCAN": {"on_each_member's_sign": {"agree": 2, "disagree": 0, "too_close_to_tell": 1}, "on_each_pair's_order": {"agree": 1, "disagree": 0, "too_close_to_tell": 2}, "mean_difference": 0.0, "mean_absolute_difference_as_percent_of_the_mean_size": 7.7, "mean_absolute_difference_in_changes_between_members_as_percent_of_their_mean_size": null}, "HSE06 against r²SCAN": {"on_each_member's_sign": {"agree": 1, "disagree": 0, "too_close_to_tell": 1}, "on_each_pair's_order": {"agree": 0, "disagree": 0, "too_close_to_tell": 1}, "mean_difference": -1.0, "mean_absolute_difference_as_percent_of_the_mean_size": null, "mean_absolute_difference_in_changes_between_members_as_percent_of_their_mean_size": null}}}, {"quantity": "the lattice's mean linear strain over the dopants' density, in Å³", "methods_and_checks": ["r²SCAN in VASP 6.6.1 (our patched build): the stress of an ordered supercell, relaxed at the undoped lattice, over the host's stiffness. Against measured lattices, for 17 dopants in Si, Ge, diamond, GaAs, GaSb and two oxides, the median error in the strain over the dopants' density was 0.25 Å³, or 9%, with every sign right, which passed our check. In those oxides, Nb's in SrTiO₃ was 1% too large, and Sn's in In₂O₃ 37% too small. It has no layered host."], "members": [{"member": "Be", "note": "It lowers its site's symmetry to the point group 3m. Another site or form lies close, and the other methods might prefer it. In r²SCAN, TASK and LAK it has a moment. In TASK its carriers are neither clearly free nor clearly bound. In TASK a band edge isn't well defined. In r²SCAN and LAK it mixes so much with the band that its mass is rough.", "r²SCAN": -0.1}, {"member": "B", "r²SCAN": -2.07}, {"member": "N", "note": "It lowers its site's symmetry to the point group 3m. In r²SCAN, TASK and LAK it has a moment. In r²SCAN and TASK a band edge isn't well defined. In LAK other states lie between the host's edges, so the cell's own gap is narrower.", "r²SCAN": -1.76}, {"member": "O", "note": "It lowers its site's symmetry to the point group mm2. In r²SCAN, TASK and LAK it has a moment. In r²SCAN, TASK and LAK other states lie between the host's edges, so the cell's own gap is narrower.", "r²SCAN": 0.47}, {"member": "Mg", "note": "In r²SCAN, TASK and LAK it has a moment. In r²SCAN, TASK and LAK a band edge isn't well defined.", "r²SCAN": 2.42}, {"member": "Al", "r²SCAN": 1.18}, {"member": "P", "r²SCAN": -0.94}, {"member": "S", "note": "Another site or form lies close, and the other methods might prefer it.", "r²SCAN": -1.07}, {"member": "Ti", "r²SCAN": 1.82}, {"member": "V", "note": "It lowers its site's symmetry to the point group -42m. Another site or form lies close, and the other methods might prefer it. In r²SCAN, TASK and LAK it has a moment. In r²SCAN, TASK and LAK other states lie between the host's edges, so the cell's own gap is narrower.", "r²SCAN": 1.31}, {"member": "Zn", "note": "In r²SCAN, TASK and LAK it has a moment. In r²SCAN, TASK and LAK a band edge isn't well defined.", "r²SCAN": 1.55}, {"member": "Ga", "note": "In HSE06 its carriers are neither clearly free nor clearly bound. In HSE06 a band edge isn't well defined.", "r²SCAN": 1.42}, {"member": "Ge", "r²SCAN": 1.03}, {"member": "As", "r²SCAN": 0.61}, {"member": "Cd", "note": "In r²SCAN, TASK and LAK it has a moment. In r²SCAN, TASK and LAK a band edge isn't well defined.", "r²SCAN": 3.43}, {"member": "In", "note": "In r²SCAN, TASK and LAK it has a moment. In r²SCAN, TASK and LAK its carriers are neither clearly free nor clearly bound. In r²SCAN, TASK and LAK a band edge isn't well defined.", "r²SCAN": 3.49}, {"member": "Sn", "r²SCAN": 3.29}, {"member": "Sb", "r²SCAN": 2.9}, {"member": "Te", "r²SCAN": 2.67}, {"member": "Tl", "note": "In r²SCAN, TASK and LAK it has a moment. In r²SCAN and TASK its carriers are neither clearly free nor clearly bound. In r²SCAN, TASK and LAK a band edge isn't well defined.", "r²SCAN": 4.08}, {"member": "Pb", "r²SCAN": 4.22}, {"member": "Bi", "r²SCAN": 4.07}]}, {"quantity": "the scattering potential for holes, in eV Å³", "methods_and_checks": ["Plane-wave PAW calculations in VASP 6.6.1 (our patched build) of ordered supercells with the undoped lattice, on r²SCAN's structures (with rVV10 in a layered host), with no spin–orbit coupling. Our own script unfolds their bands onto the host's. The array folds host states near the valence edge onto each other, and the dopant's self-consistent potential mixes them. The scattering potential is the root-mean-square matrix element between those that first become nearly level, about 0.14 eV from the edge and 0.62 Å⁻¹ apart, times the cell's volume. Where a second band is nearly level at the same wavevector, the mean includes the element with it too, which may be zero by symmetry. In the Born approximation the rate of scattering between them goes as its square. It isn't a mobility, and says nothing of scattering between other states. It's left out where the dopant mixes them strongly with further levels. It hasn't been checked against measurements."], "members": [{"member": "B", "HSE06": 22.0, "r²SCAN": 21.0, "TASK": 22.0, "LAK": 21.0}, {"member": "Al", "HSE06": 22.0, "r²SCAN": 20.0, "TASK": 20.0, "LAK": 20.0}], "agreement": {"margin": 10.0, "all methods": {"on_each_member's_sign": {"agree": 2, "disagree": 0}, "on_each_pair's_order": {"agree": 0, "disagree": 0, "too_close_to_tell": 1}}, "r²SCAN against HSE06": {"on_each_member's_sign": {"agree": 2, "disagree": 0}, "on_each_pair's_order": {"agree": 0, "disagree": 0, "too_close_to_tell": 1}, "mean_difference": -1.5, "mean_absolute_difference_as_percent_of_the_mean_size": 6.8, "mean_absolute_difference_in_changes_between_members_as_percent_of_their_mean_size": null}, "TASK against HSE06": {"on_each_member's_sign": {"agree": 2, "disagree": 0}, "on_each_pair's_order": {"agree": 0, "disagree": 0, "too_close_to_tell": 1}, "mean_difference": -1.0, "mean_absolute_difference_as_percent_of_the_mean_size": 4.5, "mean_absolute_difference_in_changes_between_members_as_percent_of_their_mean_size": null}, "LAK against HSE06": {"on_each_member's_sign": {"agree": 2, "disagree": 0}, "on_each_pair's_order": {"agree": 0, "disagree": 0, "too_close_to_tell": 1}, "mean_difference": -1.5, "mean_absolute_difference_as_percent_of_the_mean_size": 6.8, "mean_absolute_difference_in_changes_between_members_as_percent_of_their_mean_size": null}}}, {"quantity": "the scattering potential for electrons, in eV Å³", "methods_and_checks": ["Plane-wave PAW calculations in VASP 6.6.1 (our patched build) of ordered supercells with the undoped lattice, on r²SCAN's structures (with rVV10 in a layered host), with no spin–orbit coupling. Our own script unfolds their bands onto the host's. The array folds host states near the conduction edge onto each other, and the dopant's self-consistent potential mixes them. The scattering potential is the root-mean-square matrix element between those that first become nearly level, about 0.00 eV from the edge and 1.44 Å⁻¹ apart, times the cell's volume. Where a second band is nearly level at the same wavevector, the mean includes the element with it too, which may be zero by symmetry. In the Born approximation the rate of scattering between them goes as its square. It isn't a mobility, and says nothing of scattering between other states. It's left out where the dopant mixes them strongly with further levels. It hasn't been checked against measurements."], "members": [{"member": "N", "note": "It lowers its site's symmetry to the point group 3m. In r²SCAN, TASK and LAK it has a moment. In r²SCAN and TASK a band edge isn't well defined. In LAK other states lie between the host's edges, so the cell's own gap is narrower.", "r²SCAN": 23.0}, {"member": "O", "note": "It lowers its site's symmetry to the point group mm2. In r²SCAN, TASK and LAK it has a moment. In r²SCAN, TASK and LAK other states lie between the host's edges, so the cell's own gap is narrower.", "r²SCAN": 17.0, "TASK": 18.0, "LAK": 15.0}]}, {"quantity": "the Fermi level's depth into the conduction band, in eV", "methods_and_checks": ["Plane-wave PAW calculations in VASP 6.6.1 (our patched build) of ordered supercells with the undoped lattice, on r²SCAN's structures (with rVV10 in a layered host), with no spin–orbit coupling. Our own script unfolds their bands onto the host's. The rise of the absorption edge, or of the Fermi level over the valence edge, missed our check: for 10 donors in oxides and GaN, HSE06's was always above the measured one, by a median of 0.24 eV, or 82%, and the meta-GGAs' by 0.23 to 0.29 eV. It had the right order in 39 of the 41 pairs of one lab's samples that differ by over 0.05 eV. Between two shapes of cell, for 120 donors and acceptors in r²SCAN, the dopant's effect on the Fermi level differed by a median of 0.006 eV (2% of its depth), and for one in ten by over 0.04 eV (9%). Its effect on the mass differed by under 4% of the mass for nine in ten."], "members": [{"member": "P", "HSE06": 0.429, "r²SCAN": 0.415, "TASK": 0.444, "LAK": 0.404}, {"member": "S", "note": "Another site or form lies close, and the other methods might prefer it.", "HSE06": 0.614, "r²SCAN": 0.576, "TASK": 0.617, "LAK": 0.555}, {"member": "As", "HSE06": 0.431, "r²SCAN": 0.416, "TASK": 0.446, "LAK": 0.406}, {"member": "Sb", "HSE06": 0.431, "r²SCAN": 0.417, "TASK": 0.447, "LAK": 0.407}, {"member": "Te", "HSE06": 0.637, "r²SCAN": 0.608, "TASK": 0.653, "LAK": 0.588}, {"member": "Bi", "HSE06": 0.427, "r²SCAN": 0.412, "TASK": 0.441, "LAK": 0.402}], "agreement": {"margin": 0.03, "all methods": {"on_each_member's_sign": {"agree": 6, "disagree": 0}, "on_each_pair's_order": {"agree": 8, "disagree": 0, "too_close_to_tell": 7}}, "r²SCAN against HSE06": {"on_each_member's_sign": {"agree": 6, "disagree": 0}, "on_each_pair's_order": {"agree": 8, "disagree": 0, "too_close_to_tell": 7}, "mean_difference": -0.0208, "mean_absolute_difference_as_percent_of_the_mean_size": 4.2, "mean_absolute_difference_in_changes_between_members_as_percent_of_their_mean_size": 10.3}, "TASK against HSE06": {"on_each_member's_sign": {"agree": 6, "disagree": 0}, "on_each_pair's_order": {"agree": 8, "disagree": 0, "too_close_to_tell": 7}, "mean_difference": 0.0132, "mean_absolute_difference_as_percent_of_the_mean_size": 2.7, "mean_absolute_difference_in_changes_between_members_as_percent_of_their_mean_size": 4.4}, "LAK against HSE06": {"on_each_member's_sign": {"agree": 6, "disagree": 0}, "on_each_pair's_order": {"agree": 8, "disagree": 0, "too_close_to_tell": 7}, "mean_difference": -0.0345, "mean_absolute_difference_as_percent_of_the_mean_size": 7.0, "mean_absolute_difference_in_changes_between_members_as_percent_of_their_mean_size": 15.4}}}, {"quantity": "the electrons' optical mass, in free electron masses", "methods_and_checks": ["Plane-wave PAW calculations in VASP 6.6.1 (our patched build) of ordered supercells with the undoped lattice, on r²SCAN's structures (with rVV10 in a layered host), with no spin–orbit coupling. Our own script unfolds their bands onto the host's. The masses missed our check against measured plasma energies: for 10 pairs of host and dopant, HSE06's median error was 32%, and the meta-GGAs' 19 to 34%. In HSE06, Mo in In₂O₃ got no mass, and counts as a miss. P in Ge was within 1%, Sn in In₂O₃ about 10% too light, C in GaAs 45% too heavy, and Nb in SrTiO₃ 65% too light. Two labs' masses for Al in ZnO themselves differ by a factor of 1.8. Between two shapes of cell, for 120 donors and acceptors in r²SCAN, the dopant's effect on the Fermi level differed by a median of 0.006 eV (2% of its depth), and for one in ten by over 0.04 eV (9%). Its effect on the mass differed by under 4% of the mass for nine in ten."], "members": [{"member": "P", "HSE06": 0.334, "r²SCAN": 0.345, "TASK": 0.323, "LAK": 0.353}, {"member": "S", "note": "Another site or form lies close, and the other methods might prefer it.", "HSE06": 0.373, "r²SCAN": 0.395, "TASK": 0.371, "LAK": 0.405}, {"member": "As", "HSE06": 0.333, "r²SCAN": 0.345, "TASK": 0.323, "LAK": 0.352}, {"member": "Sb", "HSE06": 0.333, "r²SCAN": 0.344, "TASK": 0.322, "LAK": 0.352}, {"member": "Te", "HSE06": 0.363, "r²SCAN": 0.379, "TASK": 0.354, "LAK": 0.387}, {"member": "Bi", "HSE06": 0.336, "r²SCAN": 0.347, "TASK": 0.325, "LAK": 0.354}], "agreement": {"margin": 0.03, "all methods": {"on_each_member's_sign": {"agree": 6, "disagree": 0}, "on_each_pair's_order": {"agree": 4, "disagree": 0, "too_close_to_tell": 11}}, "r²SCAN against HSE06": {"on_each_member's_sign": {"agree": 6, "disagree": 0}, "on_each_pair's_order": {"agree": 4, "disagree": 0, "too_close_to_tell": 11}, "mean_difference": 0.0138, "mean_absolute_difference_as_percent_of_the_mean_size": 4.0, "mean_absolute_difference_in_changes_between_members_as_percent_of_their_mean_size": null}, "TASK against HSE06": {"on_each_member's_sign": {"agree": 6, "disagree": 0}, "on_each_pair's_order": {"agree": 4, "disagree": 0, "too_close_to_tell": 11}, "mean_difference": -0.009, "mean_absolute_difference_as_percent_of_the_mean_size": 2.6, "mean_absolute_difference_in_changes_between_members_as_percent_of_their_mean_size": null}, "LAK against HSE06": {"on_each_member's_sign": {"agree": 6, "disagree": 0}, "on_each_pair's_order": {"agree": 4, "disagree": 0, "too_close_to_tell": 11}, "mean_difference": 0.0218, "mean_absolute_difference_as_percent_of_the_mean_size": 6.3, "mean_absolute_difference_in_changes_between_members_as_percent_of_their_mean_size": null}}}, {"quantity": "the electrons' optical mass over that of the undoped host's rigid bands with as many, less one, in %", "methods_and_checks": ["Plane-wave PAW calculations in VASP 6.6.1 (our patched build) of ordered supercells with the undoped lattice, on r²SCAN's structures (with rVV10 in a layered host), with no spin–orbit coupling. Our own script unfolds their bands onto the host's. Between two shapes of cell, for 120 donors and acceptors in r²SCAN, the dopant's effect on the Fermi level differed by a median of 0.006 eV (2% of its depth), and for one in ten by over 0.04 eV (9%). Its effect on the mass differed by under 4% of the mass for nine in ten."], "members": [{"member": "P", "HSE06": 0.0, "r²SCAN": 1.0, "TASK": 1.0, "LAK": 1.0}, {"member": "S", "note": "Another site or form lies close, and the other methods might prefer it.", "HSE06": 3.0, "r²SCAN": 6.0, "TASK": 7.0, "LAK": 7.0}, {"member": "As", "HSE06": 0.0, "r²SCAN": 1.0, "TASK": 1.0, "LAK": 0.0}, {"member": "Sb", "HSE06": 0.0, "r²SCAN": 1.0, "TASK": 0.0, "LAK": 0.0}, {"member": "Te", "HSE06": 0.0, "r²SCAN": 2.0, "TASK": 2.0, "LAK": 2.0}, {"member": "Bi", "HSE06": 0.0, "r²SCAN": 1.0, "TASK": 1.0, "LAK": 1.0}], "agreement": {"margin": 8.0, "all methods": {"on_each_member's_sign": {"agree": 0, "disagree": 0, "too_close_to_tell": 6}, "on_each_pair's_order": {"agree": 0, "disagree": 0, "too_close_to_tell": 15}}, "r²SCAN against HSE06": {"on_each_member's_sign": {"agree": 0, "disagree": 0, "too_close_to_tell": 6}, "on_each_pair's_order": {"agree": 0, "disagree": 0, "too_close_to_tell": 15}, "mean_difference": 1.5, "mean_absolute_difference_as_percent_of_the_mean_size": null, "mean_absolute_difference_in_changes_between_members_as_percent_of_their_mean_size": null}, "TASK against HSE06": {"on_each_member's_sign": {"agree": 0, "disagree": 0, "too_close_to_tell": 6}, "on_each_pair's_order": {"agree": 0, "disagree": 0, "too_close_to_tell": 15}, "mean_difference": 1.5, "mean_absolute_difference_as_percent_of_the_mean_size": null, "mean_absolute_difference_in_changes_between_members_as_percent_of_their_mean_size": null}, "LAK against HSE06": {"on_each_member's_sign": {"agree": 0, "disagree": 0, "too_close_to_tell": 6}, "on_each_pair's_order": {"agree": 0, "disagree": 0, "too_close_to_tell": 15}, "mean_difference": 1.33, "mean_absolute_difference_as_percent_of_the_mean_size": null, "mean_absolute_difference_in_changes_between_members_as_percent_of_their_mean_size": null}}}]}